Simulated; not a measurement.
{"material": "amorphous SiO₂/largely crystalline HfO₂ with an oxide layer of 50% La and 50% Ta", "family": "dipole layers between amorphous silica and largely crystalline hafnia", "design": {"dopant": "La", "codopant": "Ta", "share": 50}, "added_cations_1e14_per_cm2": {"La": 3.63, "Ta": 3.63}, "method": "Learned potentials made this structure. NEP89 quenched the two films, and PET-MAD relaxed them, and then, with every mass set to 25 u, melted the middle of the stack at 5000 K, held it at 3200 K for 4.5 ps, cooled it to 1400 K in 9 ps and then to 100 K, and relaxed it. r²SCAN at 500 eV (PAW, Γ point, dipole correction) then relaxed it for up to 12 steps, towards 0.12 eV/Å. Atoms tagged 0 stayed where the potentials put them, and those tagged 2 moved as one body. The undoped stacks' and crystalline oxides' values were calculated beforehand in the DFT code, with the same PAW files. A threshold shift is the vacuum step of a blank, which is the same stack with a layer of HfO₂, less this stack's.", "check_against_measurements": "This method missed its check: for six elements, differences between mean shifts were 0.32 V off, where 0.25 was allowed and predicting no change gives 0.44. That supports a large change's direction, and not its size. The other quantities are unchecked.", "limits": "There is no silicon channel, gate metal or fixed charge, and the layer was put at the interface by hand. The potentials have no explicit long-range electrostatics. PET-MAD's energies favour large dipoles more than r²SCAN's do, so it probably exaggerates differences between layers. The slab's free faces can set its gap. The melt's height is fixed by an assumed volume for each oxide, which the added thickness mostly repeats.", "note": "This is one small glass. Its step scatters from glass to glass by 0.6 to 1.2 V, depending on the layer, so only the mean of many is a prediction. A state's shares are as the DFT code divides it among the atoms, and another division would give other shares.", "zero_of_the_shifts": "The blank only adds HfO₂ to HfO₂, which should shift nothing, yet its vacuum step lies 0.26 ± 0.05 V from that of the stack with no layer, for an unknown cause. So the zero of these shifts is unsure by about that much, and those from the blank were mostly more negative than the measured ones.", "threshold_shift_of_all_cells_V": {"mean": -0.384, "standard_error": 0.066, "cells": 128, "mean_from_the_stack_with_no_layer": -0.119}, "r2SCAN": {"vacuum_step_hafnia_less_silica_eV": -0.554, "slab_gap_eV": 4.036, "highest_filled_state_shares": {"O": 0.96, "Si": 0.0, "Hf": 0.04, "Ta": 0.0, "La": 0.0}, "lowest_empty_state_shares": {"O": 0.45, "Si": 0.0, "Hf": 0.54, "Ta": 0.0, "La": 0.01}, "threshold_shift_V": -0.966, "largest_force_left_eV_per_angstrom": 0.22, "dopants": {"La": {"effective_coordination_number": 5.22, "oxygen_bond_angstrom": 2.41, "share_of_its_oxygens_on_Si": 0.35, "share_of_its_oxygens_on_Hf": 0.41}, "Ta": {"effective_coordination_number": 4.35, "oxygen_bond_angstrom": 1.902, "share_of_its_oxygens_on_Si": 0.2, "share_of_its_oxygens_on_Hf": 0.6}}, "Si_O_Si_bridges": 44, "oxygens_on_one_Si": 8, "O_O_bonds": 0}, "structure_from_the_learned_potentials": {"cell_angstrom": [10.5, 10.5, 30.0], "elements": "O Si O Si O O O Si O O Si Si O O Si Si O Si O Si O O O O O O Si O O Si Si O Si O O O O O O O O O Si O Si Si Si Si O O O O O O O O Si Si O O O O Si Si O O Si O O O O Si O O Hf O Hf O O O O O O O Hf Hf O Hf O O O O O O O O O O O Hf O Hf O O O Hf Hf O Hf O Hf O O O O Hf O O O O O Hf Hf Hf O Hf O Hf O O O O O Hf Hf O Hf Hf Hf O Hf O Hf O O O O Ta O Ta O O O O O O Ta O O O O La La O La O La Ta", "tags": "100110101110011100010110001110011100100000011001011110001000101100111110121121111111111222122111222222212111222122212121222111112221211222211122111111111111111111111111", "positions_angstrom": [[8.768, 9.506, 13.515], [8.084, 5.656, 6.738], [2.458, 1.23, 7.935], [1.015, 1.361, 12.004], [3.892, 6.212, 10.152], [4.621, 7.228, 5.644], [2.177, 4.614, 12.421], [8.967, 0.831, 7.323], [4.102, 8.581, 11.322], [6.05, 7.293, 9.828], [2.766, 3.401, 11.545], [7.81, 8.662, 6.94], [7.625, 8.585, 8.573], [6.452, 2.386, 12.212], [3.279, 7.191, 11.315], [6.381, 8.896, 9.562], [8.011, 5.58, 8.367], [2.859, 3.557, 5.906], [8.404, 7.239, 6.412], [7.073, 2.961, 13.613], [5.014, 1.647, 7.381], [8.312, 6.587, 10.785], [10.473, 2.595, 11.99], [6.356, 9.006, 6.308], [0.539, 3.223, 8.103], [4.599, 8.04, 8.107], [5.824, 3.278, 11.03], [9.284, 4.255, 10.342], [7.206, 1.799, 14.719], [5.016, 5.669, 6.058], [3.93, 6.607, 8.533], [6.557, 9.372, 11.135], [1.209, 7.399, 9.312], [6.463, 4.77, 10.861], [9.648, 1.973, 6.374], [4.716, 5.544, 7.635], [1.1, 0.774, 10.49], [10.43, 6.488, 9.091], [6.643, 5.344, 5.974], [5.637, 10.237, 8.897], [2.336, 6.854, 8.291], [2.965, 3.714, 7.517], [6.07, 1.26, 8.528], [4.351, 3.646, 11.59], [6.71, 6.367, 10.981], [10.417, 3.417, 6.584], [4.815, 8.59, 6.578], [10.092, 9.4, 12.68], [9.85, 0.458, 8.617], [9.788, 9.534, 11.052], [6.148, 4.07, 14.34], [2.459, 2.008, 12.347], [1.705, 7.221, 10.871], [3.967, 4.629, 5.311], [7.546, 1.38, 7.881], [0.984, 8.976, 9.183], [5.529, 8.633, 12.179], [3.644, 0.997, 6.793], [3.87, 9.921, 6.362], [9.304, 4.615, 6.354], [2.333, 3.204, 9.998], [1.226, 3.705, 5.602], [9.064, 5.717, 9.62], [9.556, 3.917, 11.933], [8.76, 9.914, 6.535], [3.258, 1.998, 5.546], [0.12, 10.186, 9.806], [1.119, 5.835, 14.882], [5.895, 2.366, 9.707], [8.416, 3.668, 13.036], [0.649, 0.151, 13.011], [2.073, 2.758, 8.469], [3.831, 6.737, 15.846], [3.282, 9.133, 22.868], [8.628, 9.845, 18.555], [1.499, 7.96, 20.963], [1.53, 8.019, 23.153], [10.201, 4.739, 19.384], [8.51, 0.956, 19.813], [0.39, 7.313, 18.742], [4.859, 9.577, 16.653], [4.821, 0.023, 20.886], [5.006, 7.681, 21.012], [2.863, 10.201, 19.167], [3.186, 6.786, 20.631], [1.872, 4.021, 19.543], [0.667, 2.771, 18.277], [10.28, 0.106, 24.256], [8.529, 4.204, 24.682], [5.028, 4.203, 24.689], [8.998, 5.808, 16.63], [8.532, 1.398, 24.631], [1.532, 9.458, 24.68], [2.011, 5.002, 17.685], [3.927, 3.546, 16.215], [1.61, 5.456, 20.925], [10.279, 9.134, 22.867], [8.528, 9.456, 24.682], [5.029, 6.646, 24.632], [3.281, 5.353, 24.258], [10.277, 1.356, 22.671], [3.282, 0.103, 24.259], [1.527, 6.648, 24.625], [8.192, 7.842, 18.383], [1.526, 1.399, 24.628], [10.402, 6.542, 20.501], [9.235, 2.806, 19.192], [3.16, 2.549, 18.72], [6.78, 0.104, 24.258], [3.282, 3.884, 22.867], [8.528, 2.768, 23.156], [8.804, 3.328, 17.357], [6.776, 3.885, 22.868], [3.282, 1.357, 22.676], [5.03, 9.455, 24.685], [3.373, 1.326, 20.38], [6.774, 6.607, 22.676], [0.088, 10.092, 18.713], [6.777, 9.135, 22.866], [5.112, 2.692, 21.002], [10.279, 6.606, 22.672], [8.528, 8.019, 23.156], [6.778, 5.353, 24.26], [6.646, 4.126, 20.661], [3.853, 5.161, 19.612], [4.121, 6.028, 17.652], [1.795, 2.542, 20.965], [0.053, 4.563, 16.969], [1.532, 4.206, 24.682], [3.281, 6.607, 22.674], [5.033, 1.398, 24.634], [3.229, 7.698, 18.731], [8.531, 6.645, 24.626], [4.801, 9.478, 18.587], [6.444, 1.037, 20.309], [10.281, 3.882, 22.867], [5.03, 8.017, 23.157], [1.531, 2.768, 23.154], [10.281, 5.354, 24.255], [8.423, 3.376, 21.077], [6.874, 7.557, 20.198], [7.186, 5.684, 19.667], [5.029, 2.767, 23.159], [6.778, 1.359, 22.674], [0.436, 8.054, 13.113], [8.71, 7.748, 21.011], [7.941, 0.22, 17.029], [2.418, 2.546, 16.828], [1.627, 8.83, 16.701], [7.367, 6.58, 17.144], [5.273, 9.298, 13.595], [6.769, 9.55, 19.599], [5.964, 5.17, 17.142], [10.172, 5.317, 12.454], [5.368, 0.982, 18.582], [6.963, 2.904, 19.159], [1.109, 6.257, 13.159], [3.096, 6.872, 12.913], [5.662, 7.432, 18.336], [7.031, 7.572, 15.71], [6.057, 7.038, 12.34], [7.168, 9.858, 15.001], [3.259, 9.196, 15.153], [1.014, 3.279, 15.775], [4.124, 5.034, 14.339], [2.715, 0.936, 16.094], [6.405, 2.732, 16.829], [1.467, 8.855, 18.49]]}, "structure_after_r2SCAN": {"cell_angstrom": [10.5, 10.5, 30.0], "elements": "O Si O Si O O O Si O O Si Si O O Si Si O Si O Si O O O O O O Si O O Si Si O Si O O O O O O O O O Si O Si Si Si Si O O O O O O O O Si Si O O O O Si Si O O Si O O O O Si O O Hf O Hf O O O O O O O Hf Hf O Hf O O O O O O O O O O O Hf O Hf O O O Hf Hf O Hf O Hf O O O O Hf O O O O O Hf Hf Hf O Hf O Hf O O O O O Hf Hf O Hf Hf Hf O Hf O Hf O O O O Ta O Ta O O O O O O Ta O O O O La La O La O La Ta", "tags": "100110101110011100010110001110011100100000011001011110001000101100111110121121111111111222122111222222212111222122212121222111112221211222211122111111111111111111111111", "positions_angstrom": [[8.81, 9.475, 13.444], [8.084, 5.656, 6.738], [2.458, 1.23, 7.935], [1.049, 1.368, 11.963], [3.925, 6.231, 10.15], [4.621, 7.228, 5.644], [2.244, 4.608, 12.407], [8.967, 0.831, 7.323], [4.18, 8.606, 11.378], [6.064, 7.305, 9.827], [2.817, 3.391, 11.531], [7.81, 8.662, 6.94], [7.625, 8.585, 8.573], [6.603, 2.388, 12.115], [3.349, 7.221, 11.32], [6.394, 8.905, 9.56], [8.011, 5.58, 8.367], [2.859, 3.557, 5.906], [8.404, 7.239, 6.412], [7.159, 3.051, 13.507], [5.014, 1.647, 7.381], [8.335, 6.587, 10.779], [10.534, 2.619, 11.934], [6.356, 9.006, 6.308], [0.539, 3.223, 8.103], [4.599, 8.04, 8.107], [5.872, 3.285, 11.001], [9.325, 4.26, 10.297], [7.37, 1.94, 14.653], [5.016, 5.669, 6.058], [3.93, 6.607, 8.533], [6.638, 9.398, 11.101], [1.215, 7.401, 9.322], [6.466, 4.79, 10.814], [9.648, 1.973, 6.374], [4.716, 5.544, 7.635], [1.127, 0.778, 10.45], [10.43, 6.488, 9.091], [6.643, 5.344, 5.974], [5.637, 10.237, 8.897], [2.336, 6.854, 8.291], [2.965, 3.714, 7.517], [6.07, 1.26, 8.528], [4.404, 3.586, 11.594], [6.737, 6.377, 10.976], [10.417, 3.417, 6.584], [4.815, 8.59, 6.578], [10.146, 9.397, 12.642], [9.85, 0.458, 8.617], [9.816, 9.523, 11.028], [6.194, 4.196, 14.074], [2.503, 1.985, 12.304], [1.766, 7.249, 10.871], [3.967, 4.629, 5.311], [7.546, 1.38, 7.881], [0.984, 8.976, 9.183], [5.654, 8.663, 12.178], [3.644, 0.997, 6.793], [3.87, 9.921, 6.362], [9.304, 4.615, 6.354], [2.361, 3.22, 9.984], [1.226, 3.705, 5.602], [9.069, 5.724, 9.611], [9.647, 3.957, 11.877], [8.76, 9.914, 6.535], [3.258, 1.998, 5.546], [0.131, 10.191, 9.794], [1.261, 5.872, 14.881], [5.889, 2.393, 9.664], [8.517, 3.758, 12.979], [0.663, 0.17, 12.965], [2.073, 2.758, 8.469], [4.316, 6.783, 15.723], [4.016, 9.436, 22.723], [9.262, 10.056, 18.398], [2.215, 8.224, 20.786], [2.263, 8.322, 23.009], [10.925, 4.887, 19.239], [9.21, 1.126, 19.701], [0.932, 7.537, 18.715], [5.376, 9.728, 16.638], [5.543, 0.248, 20.851], [5.701, 7.958, 20.859], [3.506, 10.413, 19.164], [3.881, 7.008, 20.51], [2.577, 4.246, 19.39], [1.392, 2.906, 18.133], [11.014, 0.409, 24.112], [9.262, 4.506, 24.538], [5.761, 4.506, 24.545], [9.614, 5.979, 16.606], [9.265, 1.7, 24.487], [2.266, 9.76, 24.536], [2.684, 5.233, 17.536], [4.56, 3.309, 16.136], [2.305, 5.695, 20.785], [11.013, 9.436, 22.722], [9.262, 9.758, 24.538], [5.763, 6.949, 24.488], [4.015, 5.656, 24.114], [11.01, 1.659, 22.527], [4.016, 0.405, 24.114], [2.26, 6.95, 24.481], [8.816, 8.073, 18.244], [2.259, 1.702, 24.484], [11.05, 6.676, 20.402], [9.965, 2.966, 19.027], [3.844, 2.752, 18.617], [7.514, 0.407, 24.114], [4.016, 4.186, 22.723], [9.262, 3.071, 23.012], [9.568, 3.48, 17.194], [7.51, 4.187, 22.724], [4.015, 1.659, 22.532], [5.764, 9.757, 24.541], [4.112, 1.567, 20.28], [7.508, 6.91, 22.532], [0.732, 10.35, 18.53], [7.511, 9.438, 22.722], [5.847, 2.955, 20.873], [11.013, 6.908, 22.528], [9.262, 8.322, 23.012], [7.512, 5.655, 24.116], [7.395, 4.331, 20.494], [4.529, 5.384, 19.481], [4.776, 6.272, 17.567], [2.522, 2.811, 20.845], [0.726, 4.772, 16.775], [2.266, 4.508, 24.538], [4.015, 6.909, 22.53], [5.767, 1.7, 24.49], [3.9, 7.929, 18.636], [9.265, 6.947, 24.482], [5.427, 9.658, 18.582], [7.172, 1.224, 20.264], [11.014, 4.184, 22.722], [5.763, 8.319, 23.013], [2.265, 3.07, 23.01], [11.014, 5.656, 24.111], [9.168, 3.602, 20.929], [7.582, 7.776, 20.082], [7.937, 5.905, 19.513], [5.762, 3.069, 23.014], [7.512, 1.661, 22.53], [0.517, 8.07, 13.086], [9.418, 7.992, 20.879], [8.463, 0.44, 16.933], [2.974, 2.488, 16.788], [2.161, 8.805, 16.77], [7.982, 6.738, 17.082], [5.494, 9.38, 13.577], [7.442, 9.765, 19.496], [6.561, 5.319, 17.091], [10.296, 5.356, 12.372], [5.963, 1.2, 18.582], [7.71, 3.076, 19.038], [1.202, 6.292, 13.131], [3.167, 6.858, 12.903], [6.315, 7.621, 18.25], [7.591, 7.7, 15.64], [6.134, 7.068, 12.335], [7.396, 9.992, 15.043], [3.672, 9.143, 15.174], [1.834, 3.455, 15.615], [4.081, 4.865, 14.399], [3.05, 0.842, 16.077], [6.896, 2.851, 16.808], [2.063, 9.052, 18.553]]}, "run_times": ["melt and quench of 2 cells with the learned potential PET-MAD, 64 runs (168 atoms): 2,310 to 6,753 s each on 4 vCPUs (AMD EPYC, Intel Xeon).", "r²SCAN relaxation, 128 runs (168 atoms): 128 to 709 s each on 16 vCPUs (AMD EPYC, Intel Xeon).", "HSE06 single point, 4 runs (168 atoms): 451 to 754 s each on 16 vCPUs (AMD EPYC)."]}